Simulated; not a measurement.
{"film": "amorphous In–Ga–Zn oxide (In:Ga:Zn = 2:1:1)", "defect": "one H in an oxygen vacancy", "method": "Plane-wave PAW DFT in VASP 6.6.1, with the potentials In_d, Ga_d_GW, Zn, O and H, at 450 eV, in a periodic amorphous cell of about 72 metal atoms, made self-consistent at the one k-point (¼, ¼, ¼). Each run begins with a rough one in PBEsol, which in a charged cell gives a BRMIX warning, as it starts from neutral atoms. Every run is a single point at a structure that r²SCAN relaxed in our DFT code, in a cell that a learned potential had quenched. A defect's structure is a minimum from a search about one site. It needn't be the lowest there, nor its charge the stable one. The cell has one defect for about 100 O, and a uniform background cancels any charge. Its O are matched to the perfect film's by the least movement, which also names any vacant site, and a distance from the defect is from the nearest of that site and its H. r²SCAN and LAK are meta-GGAs, and HSE06 is a screened hybrid. A shift is a core electron's binding energy, as XPS sees it, less its element's mean in the perfect cell. An initial-state shift has no hole, and is that of the depth of r²SCAN's 1s level, for the metals too. A shift with the hole comes from the cost in total energy of taking an electron from one atom's O 1s, In 3d, Ga 2p or Zn 2p shell and out of the cell, while the valence electrons relax, without spin, and the atoms and the other core electrons are held. That cost less the 1s level's depth is set against its mean over eight O, or two atoms of that metal, drawn at random from the perfect cell, and the difference is added to the initial-state shift. A defect's cell is aligned with the perfect one on the levels of the half of the atoms that lie furthest from the defect. The atoms described are any hydroxyl's O, the nearest metal to any H on metal and, where electrons are trapped, the nearby metal or pair of metals whose spheres gain most s electrons in r²SCAN. Beside an H, those must also match the metals that hold the electrons in our DFT code. If that leaves no O or no metal, the most changed one is added, which is that within 4 Å whose 1s level the defect moves most, up or down. In, Ga and Zn count as bonded to O within 2.65, 2.35 and 2.5 Å, and to H within 2.45, 2.2 and 2.25, and H to O within 1.3.", "film's_making": "The film is modelled by 8 cubic, periodic and stoichiometric cells of 171 atoms, with no surface and no hydrogen of their own. A learned potential cooled each from a melt, at 10 K/ps from 1,900 to 700 K, at no pressure. r²SCAN relaxed the cells to zero pressure, though a cube keeps a shear stress of about 1 GPa, and aged them: it put a vacancy (neutral, and +2) or a proton at each O, or a hydride beside each metal atom, relaxed, undid that and relaxed again, and kept any form that was over 0.04 eV lower with no O–O or metal–metal bond. A wider search can still find lower ones. A sputtered or ALD film isn't made so, and its structure may differ.", "known_errors": "An initial-state shift can have the wrong sign beside a defect: in our first 450 or so defects, r²SCAN's hole added 0.4 to 1.0 eV at a hydroxyl, and took 0.3 to 1.0 eV from a metal with trapped electrons, 0.2 ± 0.1 from a hydride's metal and 0.1 ± 0.2 from an O beside a vacancy. Beside a charged defect that was alone, with no free carriers, the shifts would be roughly 0.2 eV higher for each positive charge and lower for each negative one, which can be 100% of them, and that isn't added. The few drawn atoms leave the zero of the shifts with a hole unsure by about 0.04 eV, or 8% of a shift of 0.5 eV. In five defects' cells, a cutoff of 600 eV or four k-points moved r²SCAN's shifts by at most 0.01 eV, or 2% of their mean size. Between gases, such shifts were within about 5% of those of PySCF with all electrons, though each metal had only two or three gases. No larger cell was tried, and no second code has repeated a film.", "lab_check": "Against hydroxyls' measured O 1s shifts in eight crystalline hydroxides and oxyhydroxides, r²SCAN's were 14% (0.16 eV) off on average, mostly too small, which passes our bar of 25%. LAK's and HSE06's were 12% off. In amorphous InGaZnO₄, ZnGa₂O₄ and ZnAl₂O₄, seven separations of O 1s from a metal's line, less the same in that metal's own oxide, were 92% (0.23 eV) off in r²SCAN, which misses that bar, though the sources themselves scatter by 0.1 to 0.3 eV. The shifts of metal–metal bonds in GaSe and InSe had the right sign and were 33% too small, but are too few for a test. No shift at a vacancy or a hydride was checked.", "series": "XPS shifts: single H atoms in oxygen vacancies in amorphous In–Ga–Zn oxide (In:Ga:Zn = 2:1:1)", "cell": {"name": "cell 1, site 106", "atoms_with_no_defect": "In36 Ga18 Zn18 O99", "side_Å": 13.07, "film's_density_g/cm³": 6.1}, "charge": "+1", "hydrogen_is": "H on metal", "metals_about_the_vacant_site_in_the_perfect_film": "In4", "atoms_within_4_Å_of_the_defect_or_described_below,_by_their_numbers_in_this_cell,_xyz_in_Å": "the vacant site: 0.17 -0.18 -0.29; H 170: 0.00 0.00 0.00; In 29: 0.50 1.80 -0.22; In 5: -1.99 -0.89 -0.13; In 23: 1.21 -1.98 1.04; O 93: 2.06 -1.73 -1.05; In 7: 1.45 -0.59 -2.61; O 151: -0.95 -2.17 1.36; O 157: 1.94 1.39 -1.97; O 111: -1.34 -2.37 -1.48; O 97: -0.51 2.47 1.50; O 102: -2.51 0.37 -1.81; O 83: -0.71 2.61 -1.65; O 104: -0.40 -0.51 -3.56; O 115: 0.75 -1.09 3.16; O 130: 2.26 2.71 0.38; In 30: -1.25 1.38 -3.20; Zn 65: -1.18 -1.36 3.16; O 110: -3.55 0.26 0.74; O 86: 3.25 -1.79 1.23; Ga 46: -1.38 1.98 3.05; Ga 41: 3.94 -1.19 -0.51; O 161: 1.13 -3.97 0.28; Zn 56: -1.87 -1.83 -3.28", "atoms": [{"line": "O 1s of atom 93", "is": "the most changed O within 4 Å", "neighbours_(and_how_many_O_each_metal_has)": "Ga at 2.03 Å (5 O), In at 2.03 Å (4 O), In at 2.27 Å (5 O), In at 2.28 Å (5 O)", "from_the_defect_Å": 2.56, "in_the_perfect_film": "Ga at 1.96 Å (5 O), In at 2.03 Å (5 O), In at 2.18 Å (5 O), In at 2.35 Å (6 O)", "moved_from_there_Å": 0.26, "initial-state_shift_in_r²SCAN_eV": 0.65, "of_which_the_change_from_the_perfect_film_eV": 0.57, "shift_with_the_hole_eV": {"r²SCAN": 0.54, "LAK": 0.54, "HSE06": 0.58}}, {"line": "In 3d of atom 29", "is": "the nearest metal to an H on metal", "neighbours": "O at 2.05, 2.07, 2.11 and 2.31 Å; H at 1.88 Å; nearest metal Ga at 3.12 Å", "from_the_defect_Å": 1.88, "in_the_perfect_film": "O at 2.06, 2.07, 2.10, 2.10 and 2.31 Å; nearest metal Ga at 3.11 Å", "moved_from_there_Å": 0.11, "initial-state_shift_in_r²SCAN_eV": 0.28, "of_which_the_change_from_the_perfect_film_eV": 0.41, "shift_with_the_hole_eV": {"r²SCAN": 0.13, "LAK": 0.13, "HSE06": 0.14}}], "other_atoms_within_4_Å": {"columns": "the atom (and its neighbours), its distance from the defect in Å, its initial-state shift in r²SCAN, and the change in that from the perfect film, in eV", "rows": ["In 5 (5 O and 1 H, was 6 O) 2.19 0.58 0.41", "In 23 (5 O, was 6 O) 2.47 0.77 0.50", "In 7 (4 O, was 5 O) 2.68 0.37 0.15", "O 151 (In3Zn) 2.73 0.64 0.38", "O 157 (In3Ga) 2.90 0.34 0.11", "O 111 (InGaZn) 2.92 -0.09 0.15", "O 97 (In2Ga) 2.94 -0.03 -0.02", "O 102 (In3) 3.12 -0.23 0.13", "O 83 (In2Zn) 3.17 -0.27 0.01", "O 104 (In2Zn) 3.34 0.00 -0.04", "O 115 (In3Zn) 3.42 0.15 0.33", "O 130 (In2Ga) 3.55 -0.15 0.05", "In 30 (5 O) 3.59 0.01 0.00", "Zn 65 (4 O) 3.64 0.30 0.22", "O 110 (In2Zn2) 3.64 0.26 0.06", "O 86 (In2Ga) 3.79 -0.02 0.29", "Ga 46 (4 O) 3.89 0.30 -0.04", "Ga 41 (5 O) 3.91 -0.13 0.23", "O 161 (In3) 3.95 -0.12 0.23", "Zn 56 (4 O) 3.98 -0.42 0.07"]}, "initial-state_shifts_in_r²SCAN_of_the_cell's_98_O": {"mean_change_from_the_perfect_film_of_the_13_within_4_Å_eV": 0.17, "greatest_eV": {"here": 0.97, "at_the_same_sites_in_the_perfect_film": 1.03}, "number_over_+0.8_eV": {"here": 1, "at_the_same_sites_in_the_perfect_film": 1}}, "rough_addition_to_the_shifts_beside_the_defect_if_it_were_alone,_with_no_background_or_free_carriers,_as_a_point_charge_in_the_film's_calculated_static_permittivity_eV": 0.18, "mean_seconds_for_one_hole_on_16_vCPUs,_with_the_last_two_starting_from_r²SCAN's_orbitals": {"the start in PBEsol": 216, "r²SCAN": 388, "LAK": 547, "HSE06": 2346}, "run_times": ["r²SCAN ground state, with core levels and field gradients, in VASP, 2 runs (171 atoms): 657 to 668 s each on 16 vCPUs (AMD EPYC, Intel Xeon).", "single points with a core hole in r²SCAN, then LAK, then HSE06, in VASP, 2 runs (171 atoms): 3,380 to 3,617 s each on 16 vCPUs (AMD EPYC, Intel Xeon).", "LAK ground state, with core levels and field gradients, in VASP (171 atoms): 909 s on 16 vCPUs (AMD EPYC).", "HSE06 ground state, with core levels and field gradients, in VASP (171 atoms): 3,327 s on 16 vCPUs (Intel Xeon)."]}